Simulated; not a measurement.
{"formula": "CaAg2AlF8", "space_group": "P2/m", "property": "band gap and magnetic moments under pressure", "method": {"name": "r²SCAN, from cells of slightly less and more volume with the shape and atoms relaxed, at 0 K", "program": "dft", "known_error": "In our tests of r²SCAN on nine mostly stiff crystals without moments, the gap's dE/d ln V was on average 1.0 eV from the measured one and its dE/dP 7 meV per GPa, though a soft crystal's error per GPa can be many times that, and those tests say nothing of a magnet's slopes."}, "notes": ["The remaining notes are on the crystal's structure and ground state.", "r²SCAN can choose the wrong magnetic order, or give one to a crystal that really has none."], "caution": "The crystal's structure or ground state is in some doubt; see the notes after the results.", "structure": {"cell": {"a": 4.948, "b": 6.59, "c": 5.171, "beta": 93.49}, "sites": [["Ag", "2i", 0, 0.2693, 0], ["Ca", "1g", 0.5, 0, 0.5], ["Al", "1h", 0.5, 0.5, 0.5], ["F", "2m", 0.1378, 0, 0.2248], ["F", "2n", 0.1965, 0.5, 0.2798], ["F", "4o", 0.3618, 0.2972, 0.6895]], "relaxed_in": "r²SCAN", "starting_structure": "a calculated one from the Alexandria database"}, "values": {"gap_slope_with_pressure_meV_per_GPa": null, "gap_slope_with_log_volume_eV": null, "least_direct_gap_slope_with_log_volume_eV": null, "log_moment_slope_with_log_volume": null, "hydrostatic_bulk_modulus_GPa": null}, "ground_state": {"method": "r²SCAN", "program": "dft", "energy_above_hull_meV_per_atom": 66, "band_gap_eV": 0.45, "magnetic_order": "ferromagnetic", "kind_of_order_is_decided_in_this_method": false}, "notes_on_the_results": {"notes": ["Under pressure the structure rearranges, with atoms moving by up to 0.15 Å, so the numbers that follow may be far off, and don't count as results. With 2% less and more volume (steps of 0.02 in ln V), and the shape and atoms relaxed, in the same magnetic order, the pressure changes by +0.52 and −0.45 GPa, which is a bulk modulus of 24.2 GPa. Each 1% of volume changes a by 1.15%, b by 0.01% and c by −0.18%, and the angles too. The r²SCAN gap changes by −14 meV when squeezed and by +11 meV when stretched, so dE/d ln V is 0.62 eV and dE/dP is −25.4 meV per GPa. The least direct gap changes by −8 meV when squeezed and by +7 meV when stretched, so its dE/d ln V is 0.39 eV and its dE/dP is −16.0 meV per GPa. The integral of the spin density's size, which is 0.09 μB per atom, changes by −0.02% when squeezed and by −0.01% when stretched, so d ln m/d ln V is 0.00. The net moment doesn't change.", "The remaining notes are on the crystal's structure and ground state.", "The magnetic order is undecided, since the lowest states are too close to rank with confidence.", "The gap depends on the order: in r²SCAN and on the same k-points, another state, with opposed spins and no net moment, has a gap that is 0.06 eV wider.", "Without a U, the gap in r²SCAN of a compound with moments on an open d shell can be several times too narrow."]}, "run_times": {"this_property": ["r²SCAN relaxation in a fixed cell, 9 runs (12 atoms, 224 k-points, spin-polarised): from 13 s (1 step) to 60 s (5 steps) on 16 vCPUs (Intel Xeon), summing to 5.5 min.", "r²SCAN single point with band energies, 3 runs (12 atoms, 224 k-points, spin-polarised): from 15 s to 25 s (both of those: bands at 66 k-points) on 16 vCPUs (Intel Xeon), summing to 56 s.", "Together these used 1.7 vCPU-hours."]}}